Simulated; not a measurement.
{"formula": "YNiNpO6", "space_group": "P-31c", "property": "relaxed structure and formation energy", "method": {"name": "r²SCAN+U (U = 2.4 eV on Ni and 1 eV on Np)", "program": "dft", "known_error": "On 18 oxides and halides of Np and Pu in our tests, each left out of the fit of its elements' energies, it missed measured formation enthalpies by 0.04 eV per atom on average, but, partly against estimated enthalpies, it put some halides 0.05 to 0.27 too low."}, "notes": ["A learned potential took the relaxation's first steps, and DFT finished it. No distortion of lower symmetry was looked for, except any that an order of spins or orbitals brings, so the crystal may be unstable against one.", "The values with spin–orbit coupling rest on a further run, with no atom moved and the spins started along c. All the others leave it out.", "The hull is built from a list of measured and predicted phases of these elements, in the same method. Most of those were relaxed by a learned potential and then loosely by DFT, which in a few left the potential's cell as it was.", "The energies of the metals with a U, and of O₂, F₂ and Cl₂, each have a shift that is fitted to measured formation enthalpies.", "The formation energy is relative to hcp Y (ferromagnetic in r²SCAN, unlike the real metal; the moments lower that metal by about 40 meV per Y atom), Ni's fitted energy, Np's fitted energy and O₂'s fitted energy.", "Our list of phases has no other structure of this formula, so none was compared.", "Neptunium has no stable isotope, so this crystal is radioactive.", "The formation energy isn't corrected for spin–orbit coupling.", "In our tests on oxides of divalent Mn or Ni, the gap in r²SCAN with a U was mostly too narrow, by up to 1.8 eV.", "With spin–orbit coupling a gap in r²SCAN+U is usually too narrow, so it needn't be nearer the real one than the gap without.", "r²SCAN+U can choose the wrong magnetic order, or give one to a crystal that really has none."], "caution": "Some of these results are doubtful; see the notes after them.", "values": {"formation_energy_eV_per_atom": -2.627, "energy_above_hull_meV_per_atom": 67, "band_gap_eV": 1.19, "gap_is_direct": false, "least_direct_gap_eV": 1.21, "density_g_per_cm3": 6.76, "volume_Å3_per_atom": 13.11, "magnetic_order": "antiferromagnetic", "kind_of_order_is_decided_in_this_method": false, "net_moment_μB_per_formula_unit": 0.0, "band_gap_with_spin_orbit_eV": 0.94, "dimensions_of_bonding": 3, "is_polar": false, "nearest_neighbours_Å": {"Np–O": 2.01, "Ni–O": 2.07, "Y–O": 2.28}, "neighbours": {"Y": "6 O at 2.28 Å [YO₆ octahedron]", "Ni": "6 O at 2.07 Å [NiO₆ octahedron, angles 83 to 93°]", "Np": "6 O at 2.01 Å [NpO₆ octahedron, angles 85 to 92°]", "O": "1 Np at 2.01 Å, 1 Ni at 2.07 Å and 1 Y at 2.28 Å"}, "shortest_distances_of_other_pairs_Å": {"Ni–Np": 3.03, "Y–Ni": 3.91, "Y–Np": 3.91}, "lowest_mixture_of_other_formulas": [{"formula": "YNpO4", "space_group": "R-3m", "share_of_atoms": 0.667, "formation_energy_eV_per_atom": -3.625, "structure_is_from": "Alexandria"}, {"formula": "Ni7O8", "space_group": "Fm-3m", "share_of_atoms": 0.238, "formation_energy_eV_per_atom": -1.166, "structure_is_from": "our own calculations"}, {"formula": "O2", "share_of_atoms": 0.095}], "energy_above_that_mixture_meV_per_atom": 67}, "structure": {"cell": {"a": 5.243, "c": 9.915}, "sites": [["Y", "2b", 0, 0, 0], ["Ni", "2c", "1/3", "2/3", 0.25], ["Np", "2d", "2/3", "1/3", 0.25], ["O", "12i", 0.0075, 0.3534, 0.6373]], "relaxed_in": "r²SCAN+U (U = 2.4 eV on Ni and 1 eV on Np)", "before_relaxation": {"source": "a calculated one from the Alexandria database", "space_group": "P-31c", "cell": {"a": 5.3, "c": 9.974}, "sites": [["Y", "2b", 0, 0, 0], ["Ni", "2c", "1/3", "2/3", 0.25], ["Np", "2d", "2/3", "1/3", 0.25], ["O", "12i", 0.009, 0.354, 0.6373]]}}, "notes_on_the_results": {"notes": ["Through its 6 O, Y shares corners with 6 Ni and 6 Np. Through its 6 O, Ni shares edges with 3 Np, and corners with 6 Y. Through its 6 O, Np shares edges with 3 Ni, and corners with 6 Y.", "The magnetic order is undecided, since the lowest states are too close to rank with confidence.", "The gap depends on the order: in r²SCAN+U and on the same k-points, another state, with a net moment of 2.0 μB per formula unit, has a gap that is 0.07 eV narrower.", "Occupations of the d and f shells' natural orbitals, out of 1 for each spin, with U = 2.4 eV on Ni and 1 eV on Np: Ni, majority 0.99 × 5 and minority 0.99 × 3, 0.16 × 2; Np, majority 0.39 × 3, 0.22 × 2, 0.19, 0.01 and minority 0.40 × 3, 0.19 × 2, 0.18, 0.01.", "The band gap is indirect, from M to A. The least direct gap lies at M."]}, "run_times": {"relaxation_and_ground_state": ["The learned potential PET-OMat, first guess at the structure, which DFT may not use (18 atoms): 15 s on 4 vCPUs (AMD EPYC).", "r²SCAN+U single point, 6 runs (18 atoms): from 20 s (48 k-points, light settings) to 64 s (96 k-points, spin-polarised, light settings) on 4 vCPUs (Intel Xeon), summing to 4.3 min.", "r²SCAN+U single point, 7 runs (spin-polarised): from 10 s (36 atoms, 24 k-points, light settings) to 68 s (18 atoms, 196 k-points) on 16 vCPUs, summing to 4.3 min.", "r²SCAN+U relaxation (18 atoms, 48 k-points, spin-polarised, 5 steps): 42 s on 16 vCPUs (Intel Xeon).", "r²SCAN+U single point with band energies, 2 runs (18 atoms, 196 k-points, spin-polarised): 23 s (bands at 15 k-points) and 82 s (bands at 52 k-points) on 16 vCPUs.", "r²SCAN+U single point with band energies (18 atoms, 32 k-points, bands at 10 k-points, spin-polarised): 82 s on 4 vCPUs (Intel Xeon).", "r²SCAN+U+SOC single point with band energies, 2 runs (18 atoms, 32 k-points): 44 s (bands at 10 k-points) and 3.6 min (with a search for the band edges over many further k-points) on 16 vCPUs (AMD EPYC).", "Together these used 3.4 vCPU-hours."]}}